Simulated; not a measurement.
{"formula": "Cu2GeTe3", "space_group": "Imm2", "property": "dilute substitutional solute", "of": {"solute": "Mn"}, "method": {"name": "r²SCAN+rVV10 supercell, relaxed in a fixed cell and corrected for its strain", "program": "dft", "known_error": "In pure non-magnetic metals, plain r²SCAN missed 22 measured heats of solution by 0.13 eV on average and up to 0.5, 32 changes of volume by 0.6 Å³ and up to 3.8, with transition metals' the worst, and 18 bindings with a vacancy by 0.07 eV and up to 0.2, and all three heats at saturation were 0.3 to 0.7 eV too high; no compound was checked."}, "notes": ["One atom of Mn took the place of one of Ge or Cu or Te in a supercell of 48 atoms that repeats every 10.4 Å, and the atoms were relaxed in the fixed cell. Each of four unlike sites was calculated.", "An element's sites are numbered in the order in which the structure lists them.", "The values leave out spin–orbit coupling.", "The remaining notes are on the crystal's structure and ground state.", "r²SCAN+rVV10 puts Cu's and Ag's filled d levels too high, so such a compound's gap is typically 0.6 to 1.1 eV too narrow, and can close."], "values": {"replaces": "Ge", "heat_of_solution_from_its_element_eV": -0.94, "chemical_potential_of_the_replaced_atom_for_that_heat_from_its_element_eV": -0.14, "heat_of_solution_at_saturation_eV": 0.19, "change_of_volume_Å3_per_solute_atom": -2.5, "solute_moment_μB": 4.2}, "structure": {"cell": {"a": 4.272, "b": 12.591, "c": 5.883}, "sites": [["Cu", "4d", 0, 0.3326, 0], ["Ge", "2a", 0, 0, 0.0245], ["Te", "2b", 0, 0.5, 0.2434], ["Te", "4d", 0, 0.1729, 0.2673]], "relaxed_in": "r²SCAN+rVV10", "starting_structure": "a calculated one from the Materials Project"}, "ground_state": {"method": "r²SCAN+rVV10", "program": "dft", "energy_above_hull_meV_per_atom": 15, "magnetic_order": "none"}, "notes_on_the_results": {"notes": ["Its heat of solution on Ge is −0.94 eV, counted from antiferromagnetic δ-Mn (space group Im-3m, lower in r²SCAN+rVV10 than its usual form), so dissolving it gives off heat. That is for the growth of the host that favours the solute most, with a chemical potential, counted from the element at 0 K, of −0.14 eV for Ge, in equilibrium with elemental Te and solid GeTe from Alexandria. The heat would be −0.53 eV on Cu, 1.26 eV on Te1 and 2.37 eV on Te2, in the growth that favours each. So those differences needn't be site preferences. The Mn prefers the site of Ge to that of Cu by 0.41 eV where the host is grown poorest in Ge or Cu or Te. At saturation the heat on Ge is 0.19 eV, with chemical potentials, counted from the elements at 0 K, of −1.00 eV for Mn and 0.00 eV for Ge, in equilibrium with solid GeTe from Alexandria and solid MnTe from our own calculations. That heat depends on how stable solid GeTe and solid MnTe really are, for which only a predicted structure was used. The higher the heat at saturation, the less dissolves.", "With the Mn on Ge, relaxing moves the nearest atoms: 4 Te by 0.02 Å outwards on average. The Mn ends 0.05 Å off the site, and as nearest neighbours has 4 Te at 2.63 to 2.71 Å. By the cell's stress and the host's bulk modulus, each atom of Mn would shrink the crystal by 2.5 Å³, or 10% of a mean atom's volume. The Mn has a moment of 4.16 μB. A real solute's may fluctuate or be screened, which this calculation can't show, and its size and heat depend on it. The cell has a net moment of 4.12 μB, along the solute's.", "On Cu the Mn would change the volume by +14.4 Å³, has a moment of 4.23 μB, and has 4 Te at 2.66 to 2.71 Å. On Te1 it would change the volume by −10.3 Å³, ends 0.59 Å off the site, has a moment of 4.38 μB, and has 2 Cu at 2.64 Å and 2 Ge at 2.70 Å. On Te2 it would change the volume by −3.5 Å³, ends 0.60 Å off the site, has a moment of 4.42 μB, and has 3 Cu at 2.63 Å and 1 Ge at 2.79 Å.", "No site between the atoms was calculated. Each cell was relaxed again after the Mn had been pushed 0.3 Å off its place, so that no symmetry could hold it. That gained no more than 0.02 eV. A lower form may still have been missed. Zero-point motion and the entropy of vibrations are left out."]}, "run_times": {"this_property": ["Choice of a supercell: 3 s on 16 vCPUs (AMD EPYC).", "r²SCAN+rVV10 single point (6 atoms, 1,024 k-points): 24 s on 4 vCPUs (Intel Xeon 6975P-C).", "r²SCAN+rVV10 single point, 10 runs: from 11 s (6 atoms, 1,024 k-points) to 6.0 min (48 atoms, 128 k-points, spin-polarised) on 16 vCPUs, summing to 25 min.", "r²SCAN+rVV10 relaxation in a fixed cell, 16 runs (48 atoms, 16 k-points): from 36 s (4 steps) to 3.8 min (spin-polarised, 6 steps) on 16 vCPUs, summing to 31 min.", "Together these used 15 vCPU-hours.", "Its runs, timed or not, include those on the perfect crystal, but not any shared ones behind its elements' energies and its competing phases."]}}